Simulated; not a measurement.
{"formula": "NiGa", "space_group": "Pm-3m", "property": "relaxed structure and ground state", "method": {"name": "r²SCANh", "program": "dft", "in_general": "The crystal is relaxed with density functional theory in a plane-wave PAW code, using r²SCANh, a hybrid of r²SCAN with a tenth of exact exchange, with spin. DFT starts from a learned potential's guess (PET-MAD or PET-OMat) where that lies near the starting structure, and from the starting structure too where the guess goes far. A few collinear magnetic orders are tried wherever a moment survives, and the relaxation keeps the starting symmetry unless such an order lowers it. All this is at 0 K, for perfectly ordered crystals, without zero-point energy, spin–orbit coupling, a Hubbard U or long-range dispersion forces. Here r²SCAN relaxes each crystal first and searches its magnetic orders. r²SCANh then relaxes it again on a coarser k-mesh, and its energy is corrected to the usual mesh by the change that r²SCAN shows between the two. That leaves an error of about 2 meV per atom in an insulator, and up to 20 in a metal. Where both functionals give a crystal no moments and a gap of over 0.15 eV, and r²SCAN shows that the coarser mesh displaces its structure, that is corrected in the same way.", "caveats": ["Elemental Ni's magnetic order and energy are in doubt, since its d orbitals have several states. In our tests in HSE06, a ferromagnet of lower symmetry lay 0.05 eV per atom below the cubic one that was compared."]}, "notes": ["r²SCANh began from r²SCAN's result, and ran on a coarser k-mesh. Its energy is corrected to the usual mesh by the change that r²SCAN shows between the two, which in a metal leaves it uncertain by 5 to 20 meV per atom.", "Elemental Ni's magnetic order and energy are in doubt, since its d orbitals have several states. In our tests in HSE06, a ferromagnet of lower symmetry lay 0.05 eV per atom below the cubic one that was compared."], "values": {"volume_Å3_per_atom": 11.81, "density_g_per_cm3": 9.03, "formation_energy_eV_per_atom": -0.398, "band_gap_eV": 0.0, "magnetic_order": "none"}, "structure": {"cell": {"a": 2.869}, "sites": [["Ni", "1a", 0, 0, 0], ["Ga", "1b", 0.5, 0.5, 0.5]], "relaxed_in": "r²SCANh", "starting_structure": "a measured one from the Crystallography Open Database", "before_relaxation": {"space_group": "Pm-3m", "cell": {"a": 2.886}, "sites": [["Ni", "1a", 0, 0, 0], ["Ga", "1b", 0.5, 0.5, 0.5]]}}, "measured": ["Measured at an unlisted temperature: a = 2.886 Å (Guérin and Guivarc’h, Journal of Applied Physics 66, 2122, 1989; COD 1523760). The relaxed volume is 1.8% smaller."], "notes_on_the_results": {"notes": ["Relaxed NiGa: space group Pm-3m, 2 atoms in the primitive cell, 11.81 Å³ per atom, 9.03 g/cm³", "Neighbours: Ni has 8 Ga at 2.48 Å and 6 Ni at 2.87 Å. Ga has 8 Ni at 2.48 Å and 6 Ga at 2.87 Å.", "Formation energy: −0.398 eV per atom, from ferromagnetic fcc Ni (space group Fm-3m) and α-Ga (space group Cmce).", "Magnetism: no moments. No lower state with moments came from a search in r²SCAN, or from a start with high spins in r²SCANh.", "r²SCAN had relaxed the crystal to 11.92 Å³ per atom.", "Band gap (r²SCANh): none, so it is a metal."]}, "run_times": {"this_calculation": ["r²SCAN single point, 6 runs (2 atoms): from 3 s (500 k-points, spin-polarised) to 4 s (8,192 k-points) on 4 vCPUs, summing to 20 s.", "r²SCAN relaxation, 2 runs (2 atoms): 4 s (3,456 k-points, 6 steps) and 5 s (8,192 k-points, 4 steps) on 4 vCPUs (AMD EPYC).", "r²SCANh single point, 3 runs (2 atoms, 2,048 k-points): from 39 s to 94 s (spin-polarised) on 16 vCPUs (Intel Xeon), summing to 3.5 min.", "r²SCANh relaxation (2 atoms, 2,048 k-points, 4 steps): 2.8 min on 16 vCPUs (Intel Xeon).", "Together these used 1.7 vCPU-hours."]}}